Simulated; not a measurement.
{"formula": "Bi2TeSeCl2", "space_group": "P3m1", "property": "refractive index and optical absorption", "method": {"name": "r²SCAN+rVV10 by independent particles, moved to HSE06's gap, without excitons, local fields, phonons or spin–orbit coupling", "program": "dft", "known_error": "In our test on PbTe, whose gap spin–orbit coupling nearly closes, this method falsely made it a solar cell of 28% efficiency."}, "notes": ["Local fields would lower the index and the absorption most for light polarised perpendicular to its layers. In our tests on four layered semiconductors, that index less the one within the layers was 0.2 to 0.6 too high, so a large birefringence may be half the real one, and a small one many times too small or of the wrong sign. If p, d or f levels of Bi and Te form a band edge, spin–orbit coupling mixes them, which can brighten a weak or forbidden transition, though not one that parity forbids, and can shrink the spread between polarisations.", "The onsets share the error of HSE06's gap. In our tests on 56 compounds of Tl, Pb or Bi, HSE06 without spin–orbit coupling missed the measured gap by 0.5 eV on average, and was usually too wide.", "The remaining notes are on the crystal's structure and ground state.", "The ground state's two gaps alone don't show whether spin–orbit coupling has inverted the bands.", "Without spin–orbit coupling, the gap in r²SCAN+rVV10 of a compound of Pb, Bi or Po can be far wider than the real one, as it is in PbTe and Bi₂Te₃.", "With spin–orbit coupling a gap in r²SCAN+rVV10 is usually too narrow, unless the bands are inverted, so it needn't be nearer the real one than the gap without."], "caution": "Some of these results are doubtful; see the notes after them.", "values": {"refractive_index_at_long_wavelengths": 2.89, "electronic_permittivity": 8.37, "refractive_index_at_589_nm": 3.29, "refractive_index_at_589_nm_by_polarisation": {"across c": 3.44, "along c": 2.97}, "birefringence_at_long_wavelengths": 0.293, "birefringence_at_589_nm": 0.472, "abbe_number": null, "onset_of_direct_absorption_at_1_per_μm_eV": 1.84, "onset_above_band_gap_eV": 0.25, "onset_of_direct_absorption_at_10_per_μm_eV": 2.79, "direct_absorption_at_589_nm_per_μm": 1.1, "efficiency_of_an_ideal_solar_cell_0.5_μm_thick_by_direct_absorption_percent": 20.9}, "structure": {"cell": {"a": 4.177, "c": 12.446}, "sites": [["Bi", "1a", 0, 0, 0], ["Bi", "1b", "1/3", "2/3", 0.4798], ["Te", "1a", 0, 0, 0.6232], ["Se", "1b", "1/3", "2/3", 0.1214], ["Cl", "1c", "2/3", "1/3", 0.3433], ["Cl", "1c", "2/3", "1/3", 0.8625]], "relaxed_in": "r²SCAN+rVV10", "starting_structure": "a calculated one from the Open Quantum Materials Database"}, "ground_state": {"method": "r²SCAN+rVV10", "program": "dft", "energy_above_hull_meV_per_atom": 17, "magnetic_order": "none"}, "notes_on_the_results": {"notes": ["Spin–orbit coupling takes much of HSE06's gap, so this spectrum, which lacks it, may be far from the real one.", "Every transition is moved up by 0.33 eV, which makes the least direct gap 1.67 eV, as in HSE06. The band gap in HSE06 is 1.60 eV, and without phonons nothing is absorbed between the two.", "The transition across r²SCAN+rVV10's least direct gap, at Γ, is weak: its Kane energy 2|p|²/m is 0.42 eV, as a mean over polarisations (0.00 across c and 1.2 along c). The first transition at that point whose mean Kane energy is 1 eV or more lies 1.05 eV higher.", "Some polarisation reaches 1 per μm at 1.67 eV, and at 2.21 eV all of them do, a spread of 0.54 eV. By axis, it is first reached at 2.21 eV across c and 1.67 eV along c. In between, the strongest absorption falls back to 1.5 per μm, at 2.02 eV.", "Up to 9 eV, the mean ε₂, smoothed by 0.1 eV, has peaks of 17 at 4.8 eV and 2.2 at 7.7 eV.", "Light of 589 nm lies above the direct gap, so the index there is the real part of a complex one, which we haven't tested and which can change fast with the wavelength. The mean index rises by 0.4479 from 656 to 486 nm, for an Abbe number of 5.1, which doesn't count, since the crystal absorbs at or near those wavelengths.", "Sunlight (AM1.5G) offers 25.5 mA/cm² above the band gap of 1.60 eV, of which a film 500 nm thick on a mirror, with no reflection at its front, absorbs 17.6 by direct transitions. With only the radiative loss of a perfect absorber with that gap, a film's efficiency would be 20.9%.", "Spin–orbit coupling, which is left out, narrows the least direct gap by 0.97 eV, and may move the onsets by as much. The absorption at 589 nm could then be much stronger. A solar cell's efficiency could be far from this one."]}, "run_times": {"this_property": ["HSE06 single point with band energies (6 atoms, 144 k-points, bands at 2 k-points): 40 s on 16 vCPUs (AMD EPYC).", "r²SCAN+rVV10 single point with independent-particle optics (6 atoms, 144 k-points, 72 bands, k·p interpolation between the k-points): 22 s on 4 vCPUs (AMD EPYC).", "r²SCAN+rVV10 single point with independent-particle optics (6 atoms, 144 k-points, 1 k-point for the optics, 11 empty bands): 18 s on 4 vCPUs (AMD EPYC).", "Together these used 13 vCPU-minutes."]}}